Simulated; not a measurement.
{"material": "amorphous Ta₀.₉Zr₀.₁O₂.₄₅ on GaN", "family": "amorphous insulators on GaN and silicon carbide", "design": {"channel": "GaN", "host": "Ta", "guest": "Zr", "share": 0.1, "nitrogen": 0}, "what": "one cell of amorphous Ta₀.₉Zr₀.₁O₂.₄₅", "formula": "Ta26Zr3O71", "method": "Quenched from the melt with the learned potential PET-MAD, which also gave the vibrations, and relaxed with its cell in r²SCAN (our DFT code). The gap with vibrations is from one snapshot, so its difference from the gap at rest is noisy. A gap is at Γ. It passes over one filled level for every 20 anions, and up to as many empty ones that are spread over fewer than ten atoms. The optical permittivity is from r²SCAN in VASP.", "check_against_measurements": {"summary": "Barriers for holes were compared with 18 photoemission values from three groups, mostly of simple oxides on GaN. A change of insulator within one group's values was 0.63 eV off, against 1.03 eV for predicting no change, but among the metal oxides alone it was hardly better than predicting no change. Barriers for electrons failed the same check (1.6 eV off, no better than no change), and oxynitrides, the interface's own dipole and the other properties are unchecked.", "properties": {"barrier for holes": {"bar": "missed, with an error in a change of 0.63 eV, where 0.5 was allowed and predicting no change gives 1.03", "least_change_taken_as_resolved": "0.65 eV"}}, "failed": {"barrier for electrons": "an error in a change of 1.63 eV, against a bar of 0.50 and 1.60 for predicting no change"}}, "known_limit": "Against 12 measured cases on GaN and SiC, ten of this method's conduction edges were within about 0.8 eV, as often high as low. MgO's was about 3 eV too low, and that of an oxide of Al and Ti 1.5 eV too high. So a change in the barrier for electrons between insulators was no better than predicting none.", "caveats": ["By our own rule, a cell is partly crystallised if its cations' strongest Bragg peak is over half a perfect crystal's. Glassy ones have 0.15 to 0.4 of it, and some lie between.", "The hybrid's gaps of these glasses can miss those of real films by about 2 eV either way. Silica's is 9.9 eV against a measured 8.9 (Afanas'ev and Stesmans, 2000), and MgO's barriers on GaN are 2.3 eV for holes and 0.1 for electrons, against a measured 1.2 and 2.8 (Supardan and colleagues, 2019)."], "quench_ps": 13.8, "partly_crystallised": false, "density_g_cm3": 6.605, "optical_permittivity_zz": 4.002, "gap_ev": {"r2scan": 3.973, "hse06": 5.025, "dielectric_dependent_pbe0": 5.79, "dielectric_dependent_pbe0_with_vibrations": 5.61}, "cations": {"Ta": {"anions_around": 5.5, "median_bond_angstrom": 1.936}, "Zr": {"anions_around": 6.333, "median_bond_angstrom": 2.117}}, "largest_force_left_ev_angstrom": 0.018, "structure_from_learned_potential": {"lattice_angstrom": [[11.51, 0.0, 0.0], [0.0, 11.51, 0.0], [0.0, 0.0, 11.51]], "sites_fractional": [["Ta", 0.77, 0.4723, 0.4571], ["Ta", 0.5669, 0.756, 0.1708], ["Ta", 0.9656, 0.473, 0.2435], ["Zr", 0.3244, 0.5837, 0.0668], ["Zr", 0.3189, 0.6734, 0.5821], ["O", 0.6428, 0.4382, 0.3336], ["O", 0.9726, 0.9587, 0.5265], ["Ta", 0.3282, 0.9227, 0.3154], ["O", 0.9687, 0.2613, 0.0169], ["O", 0.5964, 0.6711, 0.838], ["O", 0.2765, 0.9636, 0.1512], ["O", 0.6003, 0.393, 0.8378], ["O", 0.1728, 0.6894, 0.4815], ["Ta", 0.7224, 0.3299, 0.2162], ["O", 0.6757, 0.5998, 0.5123], ["O", 0.8307, 0.4297, 0.1316], ["O", 0.0941, 0.8932, 0.9477], ["O", 0.0906, 0.5501, 0.6835], ["O", 0.766, 0.5263, 0.7185], ["O", 0.618, 0.3789, 0.0969], ["O", 0.8219, 0.3733, 0.8933], ["O", 0.929, 0.913, 0.7556], ["Ta", 0.1484, 0.6729, 0.3232], ["O", 0.0002, 0.7028, 0.2609], ["Ta", 0.2901, 0.1755, 0.8178], ["O", 0.4664, 0.9794, 0.626], ["Ta", 0.9833, 0.1722, 0.1568], ["Ta", 0.6175, 0.6425, 0.6632], ["O", 0.93, 0.901, 0.3022], ["O", 0.4028, 0.0557, 0.3673], ["O", 0.8452, 0.371, 0.3419], ["O", 0.1612, 0.8587, 0.3119], ["O", 0.936, 0.6103, 0.8518], ["O", 0.7359, 0.994, 0.5967], ["O", 0.4877, 0.7231, 0.6214], ["Zr", 0.6014, 0.5043, 0.9797], ["Ta", 0.856, 0.8756, 0.6152], ["O", 0.8936, 0.2928, 0.7105], ["O", 0.8109, 0.8562, 0.9421], ["O", 0.5281, 0.4959, 0.6641], ["Ta", 0.6056, 0.0688, 0.6521], ["O", 0.378, 0.2368, 0.2374], ["O", 0.4516, 0.3537, 0.4246], ["O", 0.4244, 0.4892, 0.923], ["O", 0.9451, 0.7292, 0.6196], ["Ta", 0.1752, 0.4977, 0.8145], ["Ta", 0.6611, 0.8252, 0.8734], ["Ta", 0.4359, 0.4155, 0.7737], ["O", 0.43, 0.2487, 0.7463], ["O", 0.715, 0.3607, 0.5665], ["Ta", 0.2514, 0.9113, 0.9996], ["O", 0.3558, 0.8375, 0.4547], ["O", 0.668, 0.1976, 0.7343], ["Ta", 0.8465, 0.7576, 0.3153], ["O", 0.1557, 0.1727, 0.1161], ["O", 0.2675, 0.0903, 0.6766], ["O", 0.4609, 0.8587, 0.2366], ["O", 0.8216, 0.2, 0.1862], ["O", 0.4051, 0.4847, 0.2113], ["Ta", 0.31, 0.9564, 0.5878], ["Ta", 0.9721, 0.2525, 0.8555], ["O", 0.5885, 0.8367, 0.0177], ["O", 0.6153, 0.2098, 0.2812], ["O", 0.2647, 0.3571, 0.8069], ["O", 0.3092, 0.02, 0.8928], ["O", 0.5563, 0.6506, 0.2961], ["Ta", 0.9401, 0.9546, 0.9227], ["O", 0.2071, 0.0058, 0.4595], ["Ta", 0.2825, 0.2698, 0.1105], ["O", 0.6134, 0.9587, 0.7992], ["O", 0.1237, 0.1897, 0.8326], ["O", 0.0326, 0.1119, 0.3117], ["O", 0.0261, 0.3277, 0.2236], ["O", 0.3781, 0.5803, 0.4486], ["O", 0.9002, 0.1026, 0.8639], ["O", 0.2627, 0.8287, 0.668], ["O", 0.5605, 0.1529, 0.5163], ["O", 0.3248, 0.7734, 0.9989], ["O", 0.3165, 0.5427, 0.7116], ["Ta", 0.4797, 0.5075, 0.3458], ["Ta", 0.8937, 0.505, 0.9739], ["Ta", 0.9296, 0.5873, 0.6833], ["O", 0.265, 0.671, 0.2098], ["O", 0.7266, 0.7849, 0.2068], ["O", 0.9085, 0.4995, 0.5424], ["O", 0.3525, 0.2223, 0.9736], ["O", 0.8024, 0.7994, 0.4624], ["O", 0.0431, 0.4138, 0.8717], ["O", 0.1029, 0.5144, 0.3293], ["Ta", 0.053, 0.9731, 0.3856], ["Ta", 0.4853, 0.2051, 0.3719], ["O", 0.7302, 0.7754, 0.7005], ["Ta", 0.7386, 0.3491, 0.7313], ["O", 0.0045, 0.5394, 0.0929], ["O", 0.2415, 0.4223, 0.0789], ["O", 0.7549, 0.5882, 0.9943], ["O", 0.5078, 0.6312, 0.0744], ["O", 0.9543, 0.028, 0.0731], ["O", 0.8413, 0.5857, 0.3323], ["O", 0.2035, 0.5984, 0.9313]]}, "structure_after_r2scan": {"lattice_angstrom": [[11.685, -0.005, -0.14], [-0.005, 11.525, 0.048], [-0.14, 0.048, 11.417]], "sites_fractional": [["Ta", 0.7688, 0.4716, 0.4587], ["Ta", 0.5638, 0.7585, 0.1692], ["Ta", 0.964, 0.4721, 0.2499], ["Zr", 0.3242, 0.5851, 0.0663], ["Zr", 0.3252, 0.6769, 0.5798], ["O", 0.6441, 0.4382, 0.332], ["O", 0.974, 0.9521, 0.525], ["Ta", 0.328, 0.9232, 0.3152], ["O", 0.9656, 0.2632, 0.0165], ["O", 0.6014, 0.6676, 0.8379], ["O", 0.2736, 0.9671, 0.1513], ["O", 0.6002, 0.3951, 0.8375], ["O", 0.1765, 0.6882, 0.4827], ["Ta", 0.7213, 0.33, 0.2161], ["O", 0.6716, 0.5974, 0.5085], ["O", 0.8313, 0.4297, 0.1351], ["O", 0.0939, 0.8963, 0.9502], ["O", 0.087, 0.5522, 0.6857], ["O", 0.7646, 0.5259, 0.717], ["O", 0.6213, 0.3848, 0.0942], ["O", 0.8227, 0.3751, 0.8934], ["O", 0.9267, 0.9124, 0.7559], ["Ta", 0.1468, 0.6699, 0.3233], ["O", 0.9985, 0.6991, 0.2642], ["Ta", 0.2902, 0.1768, 0.8167], ["O", 0.4669, 0.9848, 0.6285], ["Ta", 0.98, 0.1749, 0.1594], ["Ta", 0.6197, 0.6425, 0.6607], ["O", 0.9323, 0.8958, 0.3001], ["O", 0.4014, 0.0559, 0.369], ["O", 0.8427, 0.3702, 0.3453], ["O", 0.1636, 0.8555, 0.3119], ["O", 0.932, 0.6084, 0.8548], ["O", 0.7372, 0.9933, 0.5949], ["O", 0.4926, 0.7268, 0.6204], ["Zr", 0.6008, 0.5117, 0.9757], ["Ta", 0.856, 0.8753, 0.6138], ["O", 0.8895, 0.2945, 0.7123], ["O", 0.8137, 0.8554, 0.9437], ["O", 0.5258, 0.4995, 0.663], ["Ta", 0.6095, 0.0675, 0.6513], ["O", 0.3744, 0.2379, 0.2387], ["O", 0.4578, 0.3532, 0.4244], ["O", 0.4247, 0.4878, 0.9204], ["O", 0.9401, 0.7267, 0.62], ["Ta", 0.1777, 0.4972, 0.8125], ["Ta", 0.6666, 0.8232, 0.8727], ["Ta", 0.4348, 0.4167, 0.7712], ["O", 0.4292, 0.2486, 0.7494], ["O", 0.7108, 0.3609, 0.5675], ["Ta", 0.2509, 0.9125, 0.9989], ["O", 0.3575, 0.8374, 0.4563], ["O", 0.6673, 0.197, 0.7352], ["Ta", 0.8445, 0.7565, 0.3134], ["O", 0.1503, 0.1771, 0.1191], ["O", 0.2662, 0.0905, 0.6754], ["O", 0.4569, 0.858, 0.2351], ["O", 0.8206, 0.201, 0.1876], ["O", 0.4082, 0.4852, 0.2106], ["Ta", 0.3128, 0.9583, 0.5884], ["Ta", 0.9773, 0.255, 0.854], ["O", 0.5908, 0.8344, 0.014], ["O", 0.6115, 0.2116, 0.2763], ["O", 0.2656, 0.3567, 0.8001], ["O", 0.3092, 0.0201, 0.8923], ["O", 0.5573, 0.6502, 0.2935], ["Ta", 0.9411, 0.9556, 0.9252], ["O", 0.2082, 0.0043, 0.4584], ["Ta", 0.2776, 0.2703, 0.1108], ["O", 0.6202, 0.9574, 0.798], ["O", 0.1258, 0.192, 0.8323], ["O", 0.0321, 0.1065, 0.3122], ["O", 0.0223, 0.3261, 0.2317], ["O", 0.3827, 0.5829, 0.4454], ["O", 0.9083, 0.1029, 0.8612], ["O", 0.2702, 0.8293, 0.6692], ["O", 0.565, 0.1502, 0.5127], ["O", 0.3246, 0.7753, 0.0033], ["O", 0.3159, 0.5433, 0.7083], ["Ta", 0.483, 0.5081, 0.3467], ["Ta", 0.8908, 0.5036, 0.9785], ["Ta", 0.9276, 0.5853, 0.6862], ["O", 0.2571, 0.6636, 0.2069], ["O", 0.7222, 0.7867, 0.2066], ["O", 0.907, 0.4961, 0.545], ["O", 0.347, 0.2205, 0.9764], ["O", 0.8002, 0.8001, 0.4585], ["O", 0.0481, 0.4135, 0.8706], ["O", 0.1019, 0.5118, 0.3362], ["Ta", 0.0547, 0.9673, 0.385], ["Ta", 0.4865, 0.2053, 0.3691], ["O", 0.7309, 0.7743, 0.6994], ["Ta", 0.736, 0.3492, 0.7337], ["O", 0.0047, 0.5351, 0.0978], ["O", 0.2417, 0.4235, 0.0752], ["O", 0.7561, 0.5889, 0.9987], ["O", 0.5058, 0.6332, 0.0717], ["O", 0.9517, 0.0306, 0.0749], ["O", 0.84, 0.5856, 0.3336], ["O", 0.2057, 0.6008, 0.9279]]}, "run_times": ["r²SCAN and HSE06 on the channel's crystal in our DFT code (4 atoms): 11 s on 16 vCPUs (Intel Xeon).", "melt, quench and vibrations of the glass with PET-MAD, 6 runs (100 atoms): 765 to 1,054 s each on 4 vCPUs (Intel Xeon).", "r²SCAN relaxation of the glass in our DFT code, 6 runs (100 atoms): 142 to 385 s each on 16 vCPUs (AMD EPYC, Intel Xeon).", "levels of the glass in our DFT code, once with HSE06 and twice with dielectric-dependent PBE0, 6 runs (100 atoms): 244 to 753 s each on 16 vCPUs (AMD EPYC, Intel Xeon).", "melt and quench of the insulator on the channel with PET-MAD, 10 runs (277 atoms): 1,345 to 6,900 s each on 16 vCPUs (AMD EPYC).", "r²SCAN relaxation of the stack in our DFT code, 10 runs (367 atoms): 355 to 1,098 s each on 16 vCPUs (AMD EPYC, Intel Xeon)."]}